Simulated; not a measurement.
{"formula": "SrPdAg4", "space_group": "P-6m2", "property": "relaxed structure and formation energy", "method": {"name": "r²SCAN", "program": "dft", "known_error": "On alloys and other crystals with few anions or none in our tests, it missed measured formation enthalpies by 0.05 eV per atom and volumes by 1.5% on average. Its competing phases and elements may have used one too. Put on one zero, their energies agreed within 0.13 meV per atom in nine of ten, but about one magnetic run in fifty ended in another state."}, "notes": ["A learned potential took the relaxation's first steps, and DFT finished it. No distortion of lower symmetry was looked for, except any that an order of spins or orbitals brings, so the crystal may be unstable against one.", "The hull is built from a list of measured and predicted phases of these elements, in the same method. Most of those were relaxed by a learned potential and then loosely by DFT, which in a few left the potential's cell as it was.", "In our tests the cohesive energies of 22 transition metals missed by 0.4 eV per atom on average, and a compound carries its elements' errors in proportion.", "The states at the Fermi level are averaged over about 0.1 eV.", "A label such as Ag1 counts that element's sites, in the structure's order.", "Our list of phases has no other structure of this formula, so none was compared."], "structure": {"cell": {"a": 5.611, "c": 4.58}, "sites": [["Sr", "1a", 0, 0, 0], ["Pd", "1c", "1/3", "2/3", 0], ["Ag", "1e", "2/3", "1/3", 0], ["Ag", "3k", 0.4991, 0.5009, 0.5]], "relaxed_in": "r²SCAN", "before_relaxation": {"source": "a guess, made by putting other elements into another crystal's structure, and relaxing or resizing it with learned potentials", "space_group": "P-6m2", "cell": {"a": 5.601, "c": 4.595}, "sites": [["Sr", "1a", 0, 0, 0], ["Pd", "1c", "1/3", "2/3", 0], ["Ag", "1e", "2/3", "1/3", 0], ["Ag", "3k", 0.4989, 0.5011, 0.5]]}}, "values": {"formation_energy_eV_per_atom": -0.274, "energy_above_hull_meV_per_atom": 0, "cohesive_energy_eV_per_atom": 3.17, "band_gap_eV": 0.0, "states_at_fermi_level_per_eV_per_atom": 0.29, "unenhanced_sommerfeld_coefficient_mJ_per_K2_per_mol_of_atoms": 0.68, "density_g_per_cm3": 8.32, "volume_Å3_per_atom": 20.81, "magnetic_order": "none", "dimensions_of_bonding": 3, "is_polar": false, "nearest_neighbours_Å": {"Ag–Ag": 2.79, "Pd–Ag": 2.8, "Sr–Ag": 3.24}, "neighbours": {"Sr": "15 Ag (3 at 3.24 and 12 at 3.62 Å) and 3 Pd at 3.24 Å", "Pd": "9 Ag (6 at 2.80 and 3 at 3.24 Å) and 3 Sr at 3.24 Å", "Ag1": "6 Ag at 2.81 Å, 3 Sr at 3.24 Å and 3 Pd at 3.24 Å", "Ag2": "6 Ag (2 at 2.79, 2 at 2.81 and 2 at 2.82 Å), 2 Pd at 2.80 Å and 4 Sr at 3.62 Å [icosahedron]"}, "lowest_mixture_of_other_formulas": [{"formula": "SrAg5", "space_group": "P6/mmm", "share_of_atoms": 0.5, "formation_energy_eV_per_atom": -0.181, "structure_is_from": "the Materials Project"}, {"formula": "SrPd2Ag3", "space_group": "Amm2", "share_of_atoms": 0.5, "formation_energy_eV_per_atom": -0.342, "structure_is_from": "our own calculations"}], "energy_above_that_mixture_meV_per_atom": -13}, "notes_on_the_results": {"notes": ["The formation energy is relative to fcc Sr (ferromagnetic in r²SCAN, unlike the real metal; the moments lower it by about 8 meV per atom), fcc Pd (ferromagnetic in r²SCAN, unlike the real metal; the moments lower it by about 10 meV per atom) and fcc Ag.", "The relaxed crystal is itself among the listed phases, one built by analogy with a form of EuPdCu₄.", "No lower state came from starting with parallel spins.", "Its electrons could fill whole bands, but these overlap the next by at least 1.76 eV."]}, "run_times": {"relaxation_and_ground_state": ["The learned potential PET-MAD, first guess at the structure, which DFT may not use (6 atoms): 19 s on 4 vCPUs (AMD EPYC).", "r²SCAN single point, 5 runs (6 atoms): from 11 s (80 k-points, spin-polarised) to 27 s (891 k-points) on 4 vCPUs (AMD EPYC), summing to 84 s.", "r²SCAN relaxation (6 atoms, 392 k-points, 4 steps): 20 s on 4 vCPUs (AMD EPYC).", "r²SCAN single point with band energies (6 atoms, 441 k-points, bands at 152 k-points): 29 s on 4 vCPUs (AMD EPYC).", "Together these used 10 vCPU-minutes."]}}